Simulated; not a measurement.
{"formula": "Ti4In3Al", "space_group": "P4/mmm", "property": "orbital make-up of the electronic states", "method": {"name": "r²SCAN, with Löwdin's projections of the states", "program": "our DFT code", "known_error": "In our tests on 61 crystals, our DFT code and VASP agreed within 0.05 eV on a centre and 1 point on a share nine times in ten, but another choice of orbitals often changes a share by 10 to 60% of itself, and typically moves a centre by 0.1 eV, or by 0.3 for an early metal's d and 0.7 for a metal's p."}, "notes": ["Our DFT code projects the states on free atoms' orbitals, made orthogonal by Löwdin's method, and our own script averages over energy, so counts and shares are approximate.", "A shell's centre is the mean energy of the middle 80% of its filled states, over all its element's atoms, and its marks are the means around their 10% and 90% points. Its count includes its share of the bonds, so a formally empty shell has one too.", "Energies are from the Fermi level, and states are counted down to −17 eV. A shell may have gaps between its marks, so its centre is a mean and needn't be a level. Weight in a distant band can pull a mark far out, and the centre too.", "Densities of states are of both spins, and are converged to about 5%, except beside narrow peaks and in dips. Those at the Fermi level are averaged over about 0.1 eV, so beside a steep edge they take in its tail.", "The rest of the states lies in shells that aren't named, such as most elements' outer s, or in no orbital, as between the atoms. Most metals' empty p shells aren't projected on, so their neighbours' counts and shares take in part of that weight.", "These states are calculated without spin–orbit coupling, which would split In 5p.", "The remaining notes are on the crystal's structure and ground state.", "r²SCAN can give a metal moments that are too large, or that the real one lacks, and can choose the wrong order."], "caution": "The crystal's structure or ground state is in some doubt; see the notes after the results.", "structure": {"cell": {"a": 2.936, "c": 17.036}, "sites": [["Ti", "2g", 0, 0, 0.1289], ["Ti", "2g", 0, 0, 0.3885], ["In", "1c", 0.5, 0.5, 0], ["In", "2h", 0.5, 0.5, 0.2584], ["Al", "1d", 0.5, 0.5, 0.5]], "relaxed_in": "r²SCAN", "starting_structure": "a calculated one from the Alexandria database"}, "values": {"filled_shells": {"Ti 3d": {"electrons_per_atom": 2.9, "centre_eV": -1.34, "lower_mark_eV": -3.8, "upper_mark_eV": -0.2}, "In 5s": {"electrons_per_atom": 1.1, "centre_eV": -6.37, "lower_mark_eV": -9.1, "upper_mark_eV": -2.8}, "In 5p": {"electrons_per_atom": 2.5, "centre_eV": -3.23, "lower_mark_eV": -7.4, "upper_mark_eV": -1.1}, "Al 3p": {"electrons_per_atom": 2.4, "centre_eV": -2.87, "lower_mark_eV": -6.3, "upper_mark_eV": -1.0}}, "states_at_the_fermi_level_per_eV_per_atom": 0.62, "mean_states_per_eV_per_atom_in_ranges_from_the_fermi_level": {"−1.5 to 0 eV": 0.77, "−0.3 to 0 eV": 0.76, "0 to 0.3 eV": 0.51, "0 to 1.5 eV": 0.82}, "shares_at_the_fermi_level_percent": {"Ti 3d": 82, "In 5p": 8, "Al 3p": 3, "In 5s": 1, "the rest": 6}, "states_at_the_fermi_level_per_eV_per_atom_of_its_element": {"Ti 3d": 1.03, "In 5s": 0.01, "In 5p": 0.14, "Al 3p": 0.13}}, "ground_state": {"method": "r²SCAN", "program": "our DFT code", "energy_above_hull_meV_per_atom": 5, "magnetic_order": "antiferromagnetic"}, "notes_on_the_results": {"notes": ["Within 1.5 eV of the Fermi level the density of states, per eV and atom and averaged over about 0.1 eV, is highest (1.40) at the upper end of that range. Within 1.5 eV of the Fermi level it is lowest (0.48) at +0.15 eV.", "The remaining notes are on the crystal's structure and ground state.", "In its magnetic order, a distortion strains the crystal by up to 0.4%, which is averaged out in the structure that is given."]}, "run_times": {"this_property": ["Our DFT code, r²SCAN single point with density of states, 2 runs (16 atoms, 216 k-points, 968-point k-mesh for the density of states, spin-polarised): 2.4 to 3.7 min each on 16 vCPUs (AMD EPYC)."]}}